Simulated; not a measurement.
{"formula": "CoCu", "space_group": "R-3m", "property": "Bader charges", "method": {"name": "r²SCAN, with Bader's analysis of the density", "program": "our DFT code", "known_error": "In our tests on over 100 crystals, our DFT code's and VASP's mean charges of an element differed by 0.01 e in the median, and by about 0.3 e at most, in perchlorates, where our DFT code's match a calculation with all the electrons."}, "notes": ["A Bader charge is not an oxidation state: in a salt it's usually smaller, and in an alloy it also counts how the atoms share the space.", "Our own script averages the atoms' charges, and gives any maximum of the density on a bond between two like atoms of a non-metal or metalloid to those atoms.", "Electrons between the atoms, as in an electride, count as an atom's unless the density has a maximum there.", "The remaining notes are on the crystal's structure and ground state.", "r²SCAN puts the magnetic metals Cr, Fe and Co too low in energy beside many of their compounds, so one that has been made can seem unstable, most of all where that element is among its competing phases.", "r²SCAN can give a metal moments that are too large, or that the real one lacks, and can choose the wrong order."], "caution": "The crystal's structure or ground state is in some doubt; see the notes after the results.", "structure": {"cell": {"a": 2.497, "c": 49.344}, "sites": [["Co", "6c", 0, 0, 0.0608], ["Co", "6c", 0, 0, 0.3127], ["Cu", "6c", 0, 0, 0.1878], ["Cu", "6c", 0, 0, 0.4367]], "relaxed_in": "r²SCAN", "starting_structure": "a calculated one from the Open Quantum Materials Database"}, "values": {"mean_charges_e": {"Co": 0.01, "Cu": -0.01}, "mean_basin_volumes_Å3": {"Co": 11.0, "Cu": 11.3}}, "ground_state": {"method": "r²SCAN", "program": "our DFT code", "energy_above_hull_meV_per_atom": 40, "magnetic_order": "ferromagnetic", "kind_of_order_is_decided_in_this_method": false}, "notes_on_the_results": {"notes": ["The remaining notes are on the crystal's structure and ground state.", "The magnetic order is undecided, since the lowest states are too close to rank with confidence."]}, "run_times": {"this_property": ["Our DFT code, r²SCAN single point with Bader charges (8 atoms, 1,250 k-points, spin-polarised): 58 s on 16 vCPUs (Intel Xeon)."]}}